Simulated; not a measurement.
{"formula": "NaCaMn2(HPO4)2(PO4)", "space_group": "C2/c", "property": "surface energy and band edges", "of": {"face": "(0 1 0)", "termination": "Na, with half a plane of H4O4 at 0.63 Å and 2 O at 1.62 Å beneath it as cut"}, "method": {"name": "r²SCAN+U (U = 1.7 eV on Mn) on a slab, with HSE06 for the band edges that are marked so", "program": "dft", "known_error": "Magnets with a gap are untested, and on ten faces of other crystals ionisation energies were on average 0.8 eV too low in r²SCAN and 0.4 eV off in HSE06, and up to 1.7 and 1.1 too low. No slab in those tests had a U."}, "notes": ["The slab was started in the crystal's magnetic order, and no other was tried at the face.", "The band edges are the crystal's own, and leave out the face's states in the gap.", "The moments are sizes, for each element's outermost atoms, however deep those lie. Each is within a sphere whose radius is about 0.4 of its atom's shortest bond, so a change in that bond at the face changes the value by that alone.", "The cut isn't flat, but goes round some atoms.", "The cut breaks 15.8 Na–O (2.59 to 2.97 Å) and 5.3 Mn–O (2.16 Å) bonds per nm², besides 5.3 H–O (1.51 Å) contacts, for the two new faces together.", "With a U, the d or f electrons at a face may have several states, and no other was sought.", "The slab is bare and stoichiometric. A learned potential (PET-OMat) chose its cut and starting positions, from which r²SCAN+U relaxed it, with its middle held. A reconstruction may have been missed.", "The remaining notes are on the crystal's structure and ground state.", "In our tests on oxides of divalent Mn or Ni, the gap in r²SCAN with a U was mostly too narrow, by up to 1.8 eV.", "r²SCAN+U can choose the wrong magnetic order, or give one to a crystal that really has none."], "caution": "Some of these results are doubtful; see the notes after them.", "values": {"surface_energy_J_per_m2": 0.63, "ionisation_energy_eV": 5.66, "electron_affinity_eV": 1.4, "ionisation_energy_hse06_eV": 6.36, "electron_affinity_hse06_eV": 1.07, "gap_at_face_eV": 3.89, "empty_surface_states_below_conduction_bottom_eV": 0.36, "tensile_surface_stress_averaged_over_directions_N_per_m": 1.3, "outer_atoms_move_out_from_slab_middle_A": {"Na": -0.43}, "moment_within_spheres_of_topmost_atoms_μB": {"Mn": 4.17}, "their_moment_within_spheres_in_the_crystal_μB": {"Mn": 4.27}}, "structure": {"cell": {"a": 12.523, "b": 12.452, "c": 6.719, "beta": 115.32}, "sites": [["Na", "4e", 0, 0.052, 0.25], ["Ca", "4e", 0, 0.7131, 0.25], ["Mn", "8f", 0.2184, 0.1631, 0.6408], ["H", "8f", 0.1265, 0.5006, 0.8008], ["P", "4e", 0, 0.3099, 0.25], ["P", "8f", 0.2133, 0.1038, 0.1149], ["O", "8f", 0.0451, 0.2373, 0.4565], ["O", "8f", 0.0984, 0.3821, 0.2411], ["O", "8f", 0.1487, 0.0021, 0.5939], ["O", "8f", 0.1527, 0.4223, 0.8402], ["O", "8f", 0.1601, 0.1691, 0.902], ["O", "8f", 0.2171, 0.1704, 0.3082]], "relaxed_in": "r²SCAN+U (U = 1.7 eV on Mn)", "starting_structure": "a measured one from the Crystallography Open Database", "slab": {"atoms": 168, "thickness_A": 24.9, "surface_cell": {"a": 6.72, "b": 11.4, "gamma": 83.1}}}, "ground_state": {"method": "r²SCAN+U", "program": "dft", "energy_above_hull_meV_per_atom": 0, "magnetic_order": "antiferromagnetic"}, "notes_on_the_results": {"notes": ["Relaxing moves H atoms by up to 1.5 Å, so the values are of a face that has rearranged, and may no longer end as it was cut.", "Another cut of this face gives 0.64 J/m²."]}, "run_times": {"this_property": ["The learned potential PET-OMat, first guess at the structure, which DFT may not use (84 atoms): 18 s on 4 vCPUs (AMD EPYC).", "The learned potential PET-OMat, screening and relaxations of candidate slabs, 5 runs: from 9 s (at most 96 atoms) to 28 min (at most 200 atoms, 6 faces) on 16 vCPUs (AMD EPYC), summing to 49 min.", "r²SCAN+U relaxation in a fixed cell, 10 runs (spin-polarised, cell with vacuum): from 1.7 min (84 atoms, 6 k-points, 7 steps) to 16 min (168 atoms, 4 k-points, 24 steps) on 16 vCPUs (Intel Xeon), summing to 66 min.", "r²SCAN+U single point, 18 runs (spin-polarised): from 23 s (84 atoms, 4 k-points, cell with vacuum) to 8.7 min (252 atoms, 6 k-points, cell with vacuum) on 16 vCPUs, summing to 45 min.", "r²SCAN+U single point with band energies, 7 runs (spin-polarised): from 11 s (84 atoms, 6 k-points, bands at 1 k-point) to 20 min (252 atoms, 4 k-points, bands at 12 k-points, cell with vacuum) on 16 vCPUs, summing to 62 min.", "HSE06 single point (84 atoms, 4 k-points, spin-polarised): 27 s on 32 vCPUs (AMD EPYC).", "HSE06 single point, 5 runs (spin-polarised, cell with vacuum): from 3.3 min (84 atoms, 4 k-points) to 16 min (168 atoms, 2 k-points) on 16 vCPUs (Intel Xeon), summing to 41 min.", "Together these used 70 vCPU-hours.", "These runs were for 5 cuts of its faces together."]}}